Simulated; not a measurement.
{"formula": "LaSi", "space_group": "Pnma", "property": "formation and cohesive energy", "units": {"formation energy": "eV per atom", "cohesive energy": "eV per atom"}, "notes": ["The measured volume is a single paper's, mostly at room temperature, and other papers' can differ from it by 1 or 2%.", "These energies are for 0 K, without zero-point motion, and without spin–orbit coupling unless their method names it.", "The starting structure is a measured one from the Crystallography Open Database, with 8 atoms in the primitive cell.", "Each ground state has the lowest of a few collinear magnetic orders, which needn't be the real crystal's.", "A method without structure_from relaxed the crystal itself. Its time sums all of its runs on this crystal, with any search of magnetic orders. A method with structure_from starts from that ground state, whose runs its time leaves out, and so does one with relaxed_again_from, which then relaxes the crystal by its own method. Runs on elements and free atoms, which many crystals share, are mostly left out too. Machines differ, so like runs' times can differ severalfold. K-points are counted before symmetry."], "calculated": {"learned potentials": [{"method": "MACE-MPA-0 (a learned potential that was trained on PBE), at its own relaxed structure and not DFT's", "program": "UPET 0.3.1; MACE 0.3.16; ASE 3.30", "values": {"formation energy": -0.764}, "vCPU_hours": 0.71, "longest_run": "The learned potentials MACE-MPA-0, PET-MAD, PET-OMat and PET-OMATPES, relaxation in each (36 atoms): 87 s on 4 vCPUs (AMD EPYC)", "time_is_shared_with": ["PET-OMATPES", "PET-OMat"]}, {"method": "PET-OMat (a learned potential that was trained on PBE), at its own relaxed structure and not DFT's", "program": "UPET 0.3.1; MACE 0.3.16; ASE 3.30", "values": {"formation energy": -0.745}, "vCPU_hours": 0.71, "longest_run": "The learned potentials MACE-MPA-0, PET-MAD, PET-OMat and PET-OMATPES, relaxation in each (36 atoms): 87 s on 4 vCPUs (AMD EPYC)", "time_is_shared_with": ["PET-OMATPES", "MACE-MPA-0"]}, {"method": "PET-OMATPES (a learned potential that was trained on r²SCAN), at its own relaxed structure and not DFT's", "program": "UPET 0.3.1; MACE 0.3.16; ASE 3.30", "values": {"formation energy": -0.806}, "vCPU_hours": 0.71, "longest_run": "The learned potentials MACE-MPA-0, PET-MAD, PET-OMat and PET-OMATPES, relaxation in each (36 atoms): 87 s on 4 vCPUs (AMD EPYC)", "time_is_shared_with": ["PET-OMat", "MACE-MPA-0"]}], "the local density approximation": [{"method": "LDA", "program": "our DFT code", "notes": ["Its PAW files were made for PBE, and in tests two programs' LDA formation energies typically differed by 0.01 eV per atom, and by 0.02 in oxides."], "values": {"formation energy": -0.753}, "volume_above_measured_percent": -3.7, "magnetic_order": "none", "vCPU_hours": 0.32, "longest_run": "Our DFT code, LDA single point (8 atoms, 168 k-points, spin-polarised, light settings): 23 s on 4 vCPUs (Intel Xeon)"}], "GGAs": [{"method": "AM05", "program": "VASP 6.6.1", "values": {"formation energy": -0.781}, "volume_above_measured_percent": -1.7, "magnetic_order": "none"}, {"method": "BLYP", "program": "our DFT code", "values": {"formation energy": -0.621}, "volume_above_measured_percent": 7.8, "magnetic_order": "none", "vCPU_hours": 0.27, "longest_run": "Our DFT code, BLYP single point (8 atoms, 144 k-points, spin-polarised, light settings): 25 s on 4 vCPUs (Intel Xeon)"}, {"method": "PBE", "program": "VASP 6.6.1", "values": {"formation energy": -0.738}, "volume_above_measured_percent": 2.0, "magnetic_order": "none"}, {"method": "PBE", "program": "our DFT code", "values": {"formation energy": -0.737}, "volume_above_measured_percent": 2.1, "magnetic_order": "none", "vCPU_hours": 0.29, "longest_run": "Our DFT code, PBE single point (8 atoms, 420 k-points): 28 s on 4 vCPUs (Intel Xeon)"}, {"method": "PBEsol", "program": "our DFT code", "values": {"formation energy": -0.772}, "volume_above_measured_percent": -1.6, "magnetic_order": "none", "vCPU_hours": 0.32, "longest_run": "Our DFT code, PBEsol relaxation (8 atoms, 200 k-points, 6 steps): 27 s on 4 vCPUs (Intel Xeon)"}, {"method": "PBEsol", "program": "VASP 6.6.1", "values": {"formation energy": -0.775}, "volume_above_measured_percent": -1.6, "magnetic_order": "none"}, {"method": "revPBE", "program": "our DFT code", "values": {"formation energy": -0.728}, "volume_above_measured_percent": 3.7, "magnetic_order": "none", "vCPU_hours": 0.27, "longest_run": "Our DFT code, revPBE relaxation (8 atoms, 200 k-points, 5 steps): 25 s on 4 vCPUs (Intel Xeon)"}, {"method": "RPBE", "program": "our DFT code", "values": {"formation energy": -0.724}, "volume_above_measured_percent": 4.4, "magnetic_order": "none", "vCPU_hours": 0.27, "longest_run": "Our DFT code, RPBE single point (8 atoms, 144 k-points, spin-polarised, light settings): 30 s on 4 vCPUs (Intel Xeon)"}], "GGAs with dispersion forces": [{"method": "BEEF-vdW", "program": "VASP 6.6.1", "values": {"formation energy": -0.716}, "volume_above_measured_percent": 1.9, "magnetic_order": "none"}, {"method": "optB86b-vdW", "program": "VASP 6.6.1", "values": {"formation energy": -0.756}, "volume_above_measured_percent": 0.4, "magnetic_order": "none"}, {"method": "optB88-vdW", "program": "VASP 6.6.1", "values": {"formation energy": -0.72}, "volume_above_measured_percent": 2.1, "magnetic_order": "none"}, {"method": "PBE+D3", "program": "our DFT code", "values": {"formation energy": -0.778}, "volume_above_measured_percent": -1.8, "magnetic_order": "none", "vCPU_hours": 0.26, "longest_run": "Our DFT code, PBE+D3 single point (8 atoms, 432 k-points): 23 s on 4 vCPUs (Intel Xeon)"}, {"method": "rev-vdW-DF2", "program": "VASP 6.6.1", "values": {"formation energy": -0.748}, "volume_above_measured_percent": 0.5, "magnetic_order": "none"}, {"method": "revPBE+D3", "program": "our DFT code", "values": {"formation energy": -0.798}, "volume_above_measured_percent": -3.2, "magnetic_order": "none", "vCPU_hours": 0.29, "longest_run": "Our DFT code, revPBE+D3 single point (8 atoms, 168 k-points, spin-polarised, light settings): 22 s on 4 vCPUs (Intel Xeon)"}, {"method": "rVV10", "program": "VASP 6.6.1", "values": {"formation energy": -0.66}, "volume_above_measured_percent": 3.8, "magnetic_order": "none"}, {"method": "vdW-DF-cx", "program": "VASP 6.6.1", "values": {"formation energy": -0.776}, "volume_above_measured_percent": -0.8, "magnetic_order": "none"}, {"method": "vdW-DF2", "program": "VASP 6.6.1", "values": {"formation energy": -0.574}, "volume_above_measured_percent": 9.7, "magnetic_order": "none"}, {"method": "vdW-DF3-opt2", "program": "VASP 6.6.1", "values": {"formation energy": -0.751}, "volume_above_measured_percent": 0.1, "magnetic_order": "none"}], "meta-GGAs": [{"method": "LAK", "program": "VASP 6.6.1", "values": {"formation energy": -0.705}, "volume_above_measured_percent": 5.6, "magnetic_order": "antiferromagnetic", "notes_on_the_results": {"notes": ["Its formation energy is from double hcp La (space group P6_3/mmc, antiferromagnetic in LAK, unlike the real metal) and Si (space group Fd-3m)."]}}, {"method": "MS2", "program": "VASP 6.6.1", "values": {"formation energy": -0.705}, "volume_above_measured_percent": 0.2, "magnetic_order": "none"}, {"method": "revTPSS", "program": "VASP 6.6.1", "notes": ["In our tests this functional took one or more elements, which it isn't run on, to energies that seem too low by over 0.1 eV per atom. A compound could do the same."], "values": {"formation energy": -0.825}, "volume_above_measured_percent": 0.1, "magnetic_order": "none"}, {"method": "r²SCAN", "program": "VASP 6.6.1", "values": {"formation energy": -0.8, "cohesive energy": 5.1}, "volume_above_measured_percent": 2.8, "magnetic_order": "ferromagnetic, undecided"}, {"method": "r²SCAN+D3", "program": "our DFT code", "values": {"formation energy": -0.818}, "volume_above_measured_percent": 1.2, "magnetic_order": "ferromagnetic, undecided", "vCPU_hours": 2.2, "longest_run": "Our DFT code, r²SCAN+D3 single point (16 atoms, 96 k-points, spin-polarised, light settings): 1.8 min on 16 vCPUs (Intel Xeon)"}, {"method": "r²SCAN+D4", "program": "our DFT code", "values": {"formation energy": -0.81}, "volume_above_measured_percent": 2.0, "magnetic_order": "ferromagnetic, undecided", "vCPU_hours": 2.0, "longest_run": "Our DFT code, r²SCAN+D4 single point (32 atoms, 48 k-points, spin-polarised, light settings): 90 s on 16 vCPUs (Intel Xeon)"}, {"method": "SCAN", "program": "VASP 6.6.1", "values": {"formation energy": -0.772}, "volume_above_measured_percent": 1.9, "magnetic_order": "ferromagnetic, undecided"}], "hybrid functionals": [{"method": "B3LYP", "program": "our DFT code", "values": {"formation energy": -0.708}, "volume_above_measured_percent": 6.2, "magnetic_order": "none", "vCPU_hours": 4.4, "longest_run": "Our DFT code, r²SCAN single point (16 atoms, 96 k-points, spin-polarised, light settings): 10 min on 4 vCPUs (Intel Xeon Platinum 8488C)"}, {"method": "HSE06", "program": "our DFT code", "values": {"formation energy": -0.829}, "volume_above_measured_percent": 1.9, "magnetic_order": "none", "vCPU_hours": 4.1, "longest_run": "Our DFT code, r²SCAN single point (16 atoms, 96 k-points, spin-polarised, light settings): 10 min on 4 vCPUs (Intel Xeon Platinum 8488C)"}, {"method": "HSE06", "program": "VASP 6.6.1", "values": {"formation energy": -0.828}, "volume_above_measured_percent": 1.8, "magnetic_order": "none"}, {"method": "HSE06+D3", "program": "our DFT code", "values": {"formation energy": -0.903}, "volume_above_measured_percent": -3.5, "magnetic_order": "none", "vCPU_hours": 4.1, "longest_run": "Our DFT code, HSE06+D3 relaxation (8 atoms, 72 k-points, 5 steps): 3.0 min on 16 vCPUs (Intel Xeon)"}, {"method": "HSEsol", "program": "our DFT code", "values": {"formation energy": -0.85}, "volume_above_measured_percent": -0.4, "magnetic_order": "none", "vCPU_hours": 3.9, "longest_run": "Our DFT code, r²SCAN single point (16 atoms, 96 k-points, spin-polarised, light settings): 10 min on 4 vCPUs (Intel Xeon Platinum 8488C)"}, {"method": "PBE0", "program": "our DFT code", "values": {"formation energy": -0.842}, "volume_above_measured_percent": 1.6, "magnetic_order": "none", "vCPU_hours": 4.8, "longest_run": "Our DFT code, r²SCAN single point (16 atoms, 96 k-points, spin-polarised, light settings): 10 min on 4 vCPUs (Intel Xeon Platinum 8488C)"}, {"method": "r²SCAN0", "program": "our DFT code", "values": {"formation energy": -0.888}, "volume_above_measured_percent": 2.4, "magnetic_order": "ferromagnetic, undecided", "vCPU_hours": 5.7, "longest_run": "Our DFT code, r²SCAN single point (16 atoms, 96 k-points, spin-polarised, light settings): 10 min on 4 vCPUs (Intel Xeon Platinum 8488C)"}, {"method": "r²SCANh", "program": "our DFT code", "values": {"formation energy": -0.838}, "volume_above_measured_percent": 2.7, "magnetic_order": "ferromagnetic, undecided", "vCPU_hours": 4.8, "longest_run": "Our DFT code, r²SCAN single point (16 atoms, 96 k-points, spin-polarised, light settings): 10 min on 4 vCPUs (Intel Xeon Platinum 8488C)"}]}, "without_a_value": [{"methods": ["r²SCAN-L in VASP"], "why": "Our set-up doesn't run it."}, {"methods": ["OFR2 in VASP"], "why": "Our set-up doesn't run it."}, {"methods": ["AFQMC on cohesion, on r²SCAN in our DFT code"], "why": "Our set-up doesn't run it: AFQMC isn't set up for La, for want of an atomic dataset with which its Hartree–Fock and RPA parts are known to be sound."}, {"methods": ["diffusion Monte Carlo on cohesion, on r²SCAN in our DFT code"], "why": "Our set-up doesn't run it: As it's set up here, diffusion Monte Carlo takes only an insulator without moments, and this crystal isn't one."}, {"methods": ["the RPA on formation and cohesion, on r²SCAN in our DFT code"], "why": "It gave no result. Started afresh, as the RPA's runs are, r²SCAN didn't reach the state that it was relaxed in. It changed one La atom's moment from 0.2 to 0.0 μB and the cell's net moment from 1.8 to 0.0 μB."}]}